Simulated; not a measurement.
{"material": "amorphous Si₄₇N₄₃O₁₀ at 2.877 g/cm³", "nominal_atomic_percent": {"N": 43.0, "O": 10.0, "Si": 47.0}, "how_its_cells_were_made": "Learned potentials (NEPs) cooled 6 melts of about 100 atoms (starting temperature 4000 to 4600 K) at 7.3 to 120 K/ps, at the stated density. Of several coolings of each, the amorphous one of lowest energy was annealed by the learned potential PET-MAD. The amorphous ones were 5 from NEP89 and 1 from the NEP fitted to PBEsol. VASP, in r²SCAN+rVV10 without spin, then relaxed each glass's atoms at 0 K. Springs hindered gas molecules from forming while it was hot. The density is an input. So fast a quench leaves far more dangling bonds than a real film has, and the composition may really crystallise or unmix.", "cells": 6, "density": {"method": "It's an input.", "g_per_cm3": 2.88}, "pressure": {"method": "The static pressure at that density, in r²SCAN+rVV10 by our DFT code.", "known_error": "It was within 1.5 GPa of VASP's in 19 films. It depends on the quench, and isn't a prediction of a deposited film's stress.", "gpa": -1.8}, "thermal_conductivity": {"method": "Calculated by the harmonic theory of Allen and Feldman, in r²SCAN+rVV10 without spin, by our plane-wave PAW DFT code. That relaxed each cell's atoms again at its volume, to 0.003 eV/Å, and found its force constants by perturbation theory, at 500 eV and the k-point (¼, ¼, ¼). They were interpolated to 4×4×4 wavevectors, with the long-ranged forces of the Born charges. Those forces are left out in cells 1 and 3, where the filled and empty levels at that k-point, which may be a defect's, lie within 0.5 eV, and the levels there are smeared by 0.05 eV. A mode's diffusivity sums its couplings to the others by the heat flux, and we gave that sum's delta function a Gaussian's standard deviation of 1.6 to 1.7 meV, which is four spacings of the lower half of the modes. The modes have Bose–Einstein statistics, and the structure is frozen at every temperature. Anharmonicity, the long free paths of sound waves, any electrons' heat and a film's interfaces are left out.", "known_error": "It failed its check, and can read far too low. For 17 films of silicon nitride, silicon and carbon at room temperature, it gave a median 0.7 of the measured value, and 0.4 to 1.0 for eight in ten. It told them apart no better than one constant does. Hydrogenated silicon came out at a third of the measured value, and a bulk diamond-like carbon at under a tenth. Three carbon films read 0.8 to 1.5 at room temperature, and 0.4 to 0.9 at 100 K.", "numerical_tests": "In tests on ten networks' cells, more k-points moved the value at 300 K by 1% or less, and the Born charges' forces by up to 3%. Twice the atoms raised silicon's by 11%. VASP's force constants, with our own sum, agreed within about 1% in one cell.", "cautions": ["Some of these results are doubtful; see the notes after them."], "at_300_k_w_per_m_k": 1.2, "its_standard_error_over_the_cells": 0.02, "by_cell_at_300_k_w_per_m_k": {"1": 1.18, "2": 1.15, "3": 1.22, "4": 1.3, "5": 1.21, "6": 1.15}, "thermal_diffusivity_at_300_k_mm2_per_s": 0.592, "by_temperature_w_per_m_k": {"100 K": 0.47, "150 K": 0.742, "200 K": 0.945, "250 K": 1.09, "300 K": 1.2, "400 K": 1.34, "500 K": 1.42, "600 K": 1.48}, "notes_on_the_results": {"cautions": ["In every cell, halving or doubling the Gaussian changes the value at 100 K by 10 to 22%."]}}, "minimum_thermal_conductivity": {"method": "Cahill and Pohl's formula, for comparison, with the speeds of sound from Voigt's averages of VASP's r²SCAN+rVV10 elastic constants. For those a learned potential proposed how the ions follow a strain.", "known_error": "For 17 films, the value at 300 K was a median 0.75 of the measured one, and 0.55 to 1.5 for eight in ten. It told them apart no better than one constant does.", "longitudinal_and_transverse_speeds_km_per_s": [9.32, 5.49], "at_300_k_w_per_m_k": 1.5, "at_high_temperature_w_per_m_k": 2.2}, "thermodynamics": {"method": "Our harmonic sums over the same r²SCAN+rVV10 modes of our DFT code, at constant volume.", "known_error": "They weren't checked against measurements. They leave out anharmonicity, expansion, the glass transition and the configurational entropy.", "heat_capacity_j_per_g_k": {"100 K": 0.181, "150 K": 0.337, "200 K": 0.48, "250 K": 0.603, "300 K": 0.704, "400 K": 0.854, "500 K": 0.95, "600 K": 1.01}, "vibrational_entropy_at_300_k_j_per_k_and_mole_of_atoms": 11.3, "zero_point_energy_mev_per_atom": 103.0}, "vibrations": {"method": "Our sums over the same harmonic r²SCAN+rVV10 modes and Allen–Feldman diffusivities of our DFT code, with the cells pooled. A participation ratio is 1 where all atoms share a mode's energy equally.", "known_error": "They weren't checked against measurements. In four cells of various glasses, VASP's wavenumbers agreed within about 5 cm⁻¹ (root mean square). So small a cell describes the lowest band poorly, and overstates a localised mode's participation ratio.", "columns": ["per cent of the modes", "their mean diffusivity in mm²/s", "per cent of the conductivity at 300 K", "their mean participation ratio at Γ", "per cent of the infrared intensity at Γ, by the Born charges of cells 2, 4, 5 and 6"], "by_wavenumber_per_cm": {"0 to 100": [1.1, 2.483, 8.1, 0.08, 0.2], "100 to 200": [8.3, 0.956, 21.7, 0.42, 0.6], "200 to 300": [13.2, 0.715, 24.0, 0.48, 1.4], "300 to 400": [14.3, 0.619, 20.2, 0.5, 3.0], "400 to 500": [12.6, 0.485, 12.2, 0.47, 6.5], "500 to 600": [9.1, 0.408, 6.1, 0.41, 6.1], "600 to 700": [8.5, 0.278, 3.3, 0.33, 6.7], "700 to 800": [8.0, 0.147, 1.3, 0.2, 17.7], "800 to 900": [9.6, 0.176, 1.4, 0.2, 28.3], "900 to 1000": [8.9, 0.202, 1.1, 0.21, 19.3], "1000 to 1100": [4.7, 0.208, 0.5, 0.15, 6.8], "1100 to 1200": [1.5, 0.089, 0.1, 0.05, 3.3], "1200 to 1300": [0.3, 0.018, 0.0, 0.02, 0.2]}}, "dielectric_response": {"method": "Perturbation theory in r²SCAN+rVV10 by our DFT code, on a shifted 2×2×2 mesh, with the ions' part from the harmonic modes at Γ. One soft mode can dominate that part in a cell, so these are medians over cells 2, 4, 5 and 6.", "known_error": "These weren't checked against measurements, and defect levels in a quenched cell's gap can inflate them. In 16 cells the electronic constant was a median 7% above that of a method in VASP, and the static one 11%.", "electronic_dielectric_constant": 5.02, "static_dielectric_constant": 9.78, "mean_born_charges_e": {"N": -2.6, "O": -2.19, "Si": 2.84}}, "run_times": ["r²SCAN+rVV10 relaxation, perturbation theory and Allen–Feldman sums in our DFT code, 2 runs (98 atoms): 466 to 489 s each on 16 vCPUs (AMD EPYC).", "r²SCAN+rVV10 relaxation, perturbation theory with a field and Allen–Feldman sums in our DFT code, 4 runs (98 to 102 atoms): 566 to 666 s each on 16 vCPUs (AMD EPYC)."]}